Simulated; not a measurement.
{"formula": "CoNi4Ga5", "space_group": "P4/mmm", "property": "orbital make-up of the electronic states", "method": {"name": "r²SCAN, with Löwdin's projections of the states", "program": "our DFT code", "known_error": "In our tests on 61 crystals, our DFT code and VASP agreed within 0.05 eV on a centre and 1 point on a share nine times in ten, but another choice of orbitals often changes a share by 10 to 60% of itself, and typically moves a centre by 0.1 eV, or by 0.3 for an early metal's d and 0.7 for a metal's p."}, "notes": ["Our DFT code projects the states on free atoms' orbitals, made orthogonal by Löwdin's method, and our own script averages over energy, so counts and shares are approximate.", "A shell's centre is the mean energy of the middle 80% of its filled states, over all its element's atoms, and its marks are the means around their 10% and 90% points. Its count includes its share of the bonds, so a formally empty shell has one too.", "Energies are from the Fermi level, and states are counted down to −12 eV, or −17 for Ga 4s and Ga 4p. A shell may have gaps between its marks, so its centre is a mean and needn't be a level. Weight in a distant band can pull a mark far out, and the centre too.", "Densities of states are of both spins, and are converged to about 5%, except beside narrow peaks and in dips. Those at the Fermi level are averaged over about 0.1 eV, so beside a steep edge they take in its tail.", "The rest of the states lies in shells that aren't named, such as most elements' outer s, or in no orbital, as between the atoms. Most metals' empty p shells aren't projected on, so their neighbours' counts and shares take in part of that weight.", "The remaining notes are on the crystal's structure and ground state.", "r²SCAN puts the magnetic metals Cr, Fe and Co too low in energy beside many of their compounds, so one that has been made can seem unstable, most of all where that element is among its competing phases.", "r²SCAN can give a metal moments that are too large, or that the real one lacks, and can choose the wrong order."], "structure": {"cell": {"a": 2.888, "c": 14.245}, "sites": [["Co", "1a", 0, 0, 0], ["Ni", "2g", 0, 0, 0.1992], ["Ni", "2g", 0, 0, 0.3987], ["Ga", "1d", 0.5, 0.5, 0.5], ["Ga", "2h", 0.5, 0.5, 0.0979], ["Ga", "2h", 0.5, 0.5, 0.2994]], "relaxed_in": "r²SCAN", "starting_structure": "a calculated one from the Alexandria database"}, "values": {"filled_shells": {"Co 3d": {"electrons_per_atom": 8.0, "centre_eV": -1.85, "lower_mark_eV": -3.9, "upper_mark_eV": -0.7}, "Ni 3d": {"electrons_per_atom": 8.9, "centre_eV": -2.21, "lower_mark_eV": -3.9, "upper_mark_eV": -1.0}, "Ga 4s": {"electrons_per_atom": 1.1, "centre_eV": -7.88, "lower_mark_eV": -11.0, "upper_mark_eV": -4.4}, "Ga 4p": {"electrons_per_atom": 2.4, "centre_eV": -4.78, "lower_mark_eV": -9.4, "upper_mark_eV": -1.4}}, "states_at_the_fermi_level_per_eV_per_atom": 0.39, "mean_states_per_eV_per_atom_in_ranges_from_the_fermi_level": {"−1.5 to 0 eV": 0.75, "−0.3 to 0 eV": 0.49, "0 to 0.3 eV": 0.35, "0 to 1.5 eV": 0.29}, "shares_at_the_fermi_level_percent": {"Ni 3d": 48, "Ga 4p": 26, "Co 3d": 15, "Ga 4s": 5, "the rest": 6}, "states_at_the_fermi_level_per_eV_per_atom_of_its_element": {"Co 3d": 0.57, "Ni 3d": 0.47, "Ga 4s": 0.037, "Ga 4p": 0.2}}, "ground_state": {"method": "r²SCAN", "program": "our DFT code", "energy_above_hull_meV_per_atom": 49, "magnetic_order": "ferromagnetic"}, "notes_on_the_results": {"notes": ["Within 1.5 eV of the Fermi level the density of states, per eV and atom and averaged over about 0.1 eV, is highest (1.83) at the lower end of that range. Within 1.5 eV of the Fermi level it is lowest (0.21) at the upper end of that range."]}, "run_times": {"this_property": ["Our DFT code, r²SCAN single point with density of states, 2 runs (10 atoms, 2,645-point k-mesh for the density of states, spin-polarised): 43 s (432 k-points) and 72 s (1,444 k-points) on 16 vCPUs (AMD EPYC)."]}}